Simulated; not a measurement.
{"formula": "WP2O7", "space_group": "P2_1", "property": "electric field gradients and quadrupole couplings", "method": {"name": "r²SCAN+U (U = 3 eV on W)", "program": "dft", "known_error": "In our tests on 74 crystals, none a known magnet or with a U, 83 quadrupole couplings lay typically 10% from the measured ones, but small ones can be far off, and in four salts with nearly degenerate d orbitals Fe's Mössbauer splittings were mostly 1.6 to 3 times too large."}, "notes": ["The gradients are for atoms at rest. Vzz is the tensor's principal value of largest size. A coupling is the size of eQVzz/h, for the isotope's tabulated quadrupole moment Q (Stone, IAEA, INDC(NDS)-0833, 2021). A site's number counts its element's sites in the structure's order.", "Spin–orbit coupling is left out, which can move the gradients at and beside W. In our tests it moved some heavy elements' by next to nothing, and Bi's in Bi₂Se₃ by over half.", "We haven't compared a gradient at W with measurement, so the known error doesn't cover it.", "The gradients are those of the magnetic state, whose order, uneven filling of the orbitals or slight distortion can give a site a gradient or an asymmetry that the structure's symmetry forbids. Where it makes a site's atoms differ, the largest is given. An NQR line leaves out the hyperfine field of that order, which would split it.", "The remaining notes are on the crystal's structure and ground state.", "The gap in r²SCAN+U may be too narrow, but a U on Mo or W can also open a gap in a crystal that is really a metal.", "The magnetic orders were compared without spin–orbit coupling, which is strong on W, and can change which is lowest.", "r²SCAN+U can choose the wrong magnetic order, or give one to a crystal that really has none."], "caution": "The crystal's structure or ground state is in some doubt; see the notes after the results.", "structure": {"cell": {"a": 4.927, "b": 8.355, "c": 7.032, "beta": 106.75}, "sites": [["W", "2a", 0.219, 0, 0.2288], ["P", "2a", 0.2359, 0.7363, 0.6109], ["P", "2a", 0.3852, 0.3106, 0.0026], ["O", "2a", -0.0089, 0.6797, 0.6843], ["O", "2a", 0.1349, 0.838, 0.4294], ["O", "2a", 0.1475, 0.4328, 0.9628], ["O", "2a", 0.2869, 0.1399, 0.004], ["O", "2a", 0.4233, 0.8534, 0.7788], ["O", "2a", 0.4245, 0.5955, 0.5889], ["O", "2a", 0.4342, 0.8273, 0.14]], "relaxed_in": "r²SCAN+U (U = 3 eV on W)", "starting_structure": "a calculated one from the Alexandria database"}, "values": {"sites": {"W": {"Vzz_1e21_V_per_m2": -22.9, "asymmetry": 0.14}, "P1": {"Vzz_1e21_V_per_m2": 4.83, "asymmetry": 0.56}, "P2": {"Vzz_1e21_V_per_m2": 4.71, "asymmetry": 0.48}, "O1": {"Vzz_1e21_V_per_m2": 10.8, "asymmetry": 0.1, "Vzz_axis": "towards a neighbouring P", "isotope": "17O", "quadrupole_coupling_size_MHz": 6.67, "highest_NQR_line_MHz": 2.0}, "O2": {"Vzz_1e21_V_per_m2": 11.0, "asymmetry": 0.14, "Vzz_axis": "towards a neighbouring P", "isotope": "17O", "quadrupole_coupling_size_MHz": 6.83, "highest_NQR_line_MHz": 2.04}, "O3": {"Vzz_1e21_V_per_m2": 10.4, "asymmetry": 0.08, "Vzz_axis": "towards a neighbouring P", "isotope": "17O", "quadrupole_coupling_size_MHz": 6.42, "highest_NQR_line_MHz": 1.92}, "O4": {"Vzz_1e21_V_per_m2": 9.91, "asymmetry": 0.31, "Vzz_axis": "at 15° to its shortest bond (to P)", "isotope": "17O", "quadrupole_coupling_size_MHz": 6.13, "highest_NQR_line_MHz": 1.81}, "O5": {"Vzz_1e21_V_per_m2": 13.3, "asymmetry": 0.43, "Vzz_axis": "at 26° to its shortest bond (to P)", "isotope": "17O", "quadrupole_coupling_size_MHz": 8.21, "highest_NQR_line_MHz": 2.38}, "O6": {"Vzz_1e21_V_per_m2": 10.1, "asymmetry": 0.11, "Vzz_axis": "at 13° to its shortest bond (to P)", "isotope": "17O", "quadrupole_coupling_size_MHz": 6.23, "highest_NQR_line_MHz": 1.87}, "O7": {"Vzz_1e21_V_per_m2": 10.0, "asymmetry": 0.1, "Vzz_axis": "towards a neighbouring P", "isotope": "17O", "quadrupole_coupling_size_MHz": 6.19, "highest_NQR_line_MHz": 1.85}}}, "ground_state": {"method": "r²SCAN+U", "program": "dft", "energy_above_hull_meV_per_atom": 0, "magnetic_order": "ferromagnetic", "kind_of_order_is_decided_in_this_method": false}, "notes_on_the_results": {"notes": ["By Löwdin's projections, O1's p orbital along the axis of Vzz holds 1.54 electrons, and the two across it 1.78 each on average; O2's p orbital along the axis of Vzz holds 1.54 electrons, and the two across it 1.79 each on average; O5's p orbital along the axis of Vzz holds 1.48 electrons, and the two across it 1.80 each on average. These counts move charge from anions to cations, so they compare only between sites with like neighbours, and to about 0.03 electron. In our tests such counts followed large changes of a gradient, but not always those of about 10%.", "The remaining notes are on the crystal's structure and ground state.", "The magnetic order is undecided, since the lowest states are too close to rank with confidence.", "The gap depends on the order: in r²SCAN+U and on the same k-points, another state, with opposed spins and no net moment, has a gap that is 0.08 eV wider.", "The electrons with a U may settle in several states, and this is the lowest that a search found in this cell."]}, "run_times": {"this_property": ["r²SCAN+U single point with electric field gradients (20 atoms, 192 k-points, spin-polarised): 41 s on 16 vCPUs (AMD EPYC).", "r²SCAN+U single point (20 atoms, 192 k-points, spin-polarised): 48 s on 16 vCPUs (AMD EPYC).", "Together these used 24 vCPU-minutes."]}}